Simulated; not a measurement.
{"formula": "Ba3W2O9", "space_group": "R-3c", "property": "vacancy", "of": {"defect": "Ba vacancy", "charge": 0}, "method": {"name": "r²SCAN supercell, relaxed in a fixed cell", "program": "dft", "known_error": "In 25 pure metals the vacancy's energy was 0.3 eV from the measured one on average and up to 1.1 eV off, and five vacancies other than O's in compounds with a gap were 0.2 to 1.1 eV too low; no alloy or metallic compound was checked, and of magnetic compounds only two oxides, whose O vacancies were 0.3 and 0.9 eV too high."}, "notes": ["It is in a supercell of 84 atoms that repeats every 10.2 Å.", "In the compound the chemical potential of Ba is at most its element's, and wherever it is lower, the vacancy costs less by as much.", "Only the neutral defect was calculated, though in a crystal with a gap a charged one may cost less.", "The values leave out spin–orbit coupling.", "The remaining notes are on the crystal's structure and ground state.", "In a wide-gap oxide of Ti, V, Nb, Ta, Mo or W, the gap in r²SCAN is typically 0 to 15% below the measured edge of absorption, by our tests."], "caution": "Some of these results are doubtful; see the notes after them.", "values": {"formation_energy_with_its_atom_put_in_its_element_eV": 9.59, "element_as": "bcc Ba (space group Im-3m)", "change_of_net_moment_muB": 0.0}, "structure": {"cell": {"a": 10.158, "c": 13.996}, "sites": [["Ba", "18e", 0.3291, 0, 0.25], ["W", "12c", 0, 0, 0.145], ["O", "18e", 0.8549, 0, 0.25], ["O", "36f", -0.0014, 0.1604, 0.0897]], "relaxed_in": "r²SCAN", "starting_structure": "a measured one from the Crystallography Open Database"}, "ground_state": {"method": "r²SCAN", "program": "dft", "energy_above_hull_meV_per_atom": 0, "magnetic_order": "none"}, "notes_on_the_results": {"notes": ["With no atom moved, it would take 11.04 eV in a run without spin, and perhaps far less with spin. In the unrelaxed cell, electrons or holes crowd the bands, for which our own rough estimate has taken 0.15 eV off. Without such corrections, relaxing gains 1.60 eV.", "Relaxing moves the nearest atoms: 12 O by between 0.38 Å inwards and 0.33 Å outwards. That counts only the distance from the site, and the whole move is up to 0.95 Å. The distances that shorten by 0.4 Å or more, to under 3.6 Å, are 1 O–O from 2.73 to 1.49 Å, 1 O–W from 4.06 to 3.29 Å and 1 O–O from 4.05 to 3.47 Å.", "The crystal's gap in r²SCAN is 3.93 eV, and the vacancy leaves 4.0 empty states in it, about 3.6 eV above the valence band. Further empty levels lie down to about 0.1 eV under the conduction band.", "A learned potential (PET-OMat) gave DFT its first guess, and found no other low minimum by pushing the atoms around this vacancy. Four further starting structures for DFT had a new bond between two of the vacancy's anions. One of those gave the lowest form. Also relaxed: the same site from a starting structure with bonded anions, 0.03 eV higher (its largest move is O's 0.92 Å and its shortest new contact is O–O at 1.49 Å); the same site from its first guess, 0.33 eV higher (its largest move is O's 0.24 Å); the same site from a starting structure with bonded anions, 0.51 eV higher (its largest move is O's 1.10 Å and its shortest new contact is O–O at 1.48 Å)."]}, "run_times": {"this_property": ["The learned potential PET-OMat, relaxations of a supercell with a vacancy (83 atoms, 1 defect position): 2.1 min on 16 vCPUs (Intel Xeon).", "r²SCAN relaxation in a fixed cell, 7 runs (9 k-points): from 58 s (83 atoms, 6 steps) to 4.6 min (83 atoms, spin-polarised, 16 steps) on 16 vCPUs (AMD EPYC), summing to 12 min.", "r²SCAN single point, 16 runs (83 atoms): from 37 s (9 k-points) to 85 s (9 k-points, spin-polarised) on 16 vCPUs (AMD EPYC), summing to 16 min.", "r²SCAN single point, 2 runs (28 atoms): 12 s (27 k-points) and 19 s (54 k-points) on 4 vCPUs (AMD EPYC).", "Together these used 8.3 vCPU-hours.", "Its runs, timed or not, include those on the perfect crystal, but not any shared ones behind its element's energy."]}}